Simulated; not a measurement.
{"formula": "ScTi2Ta", "space_group": "P4/mmm", "property": "orbital make-up of the electronic states", "method": {"name": "r²SCAN, with Löwdin's projections of the states", "program": "our DFT code", "known_error": "In our tests on 61 crystals, our DFT code and VASP agreed within 0.05 eV on a centre and 1 point on a share nine times in ten, but another choice of orbitals often changes a share by 10 to 60% of itself, and typically moves a centre by 0.1 eV, or by 0.3 for an early metal's d and 0.7 for a metal's p."}, "notes": ["Our DFT code projects the states on free atoms' orbitals, made orthogonal by Löwdin's method, and our own script averages over energy, so counts and shares are approximate.", "A shell's centre is the mean energy of the middle 80% of its filled states, over all its element's atoms, and its marks are the means around their 10% and 90% points. Its count includes its share of the bonds, so a formally empty shell has one too.", "Energies are from the Fermi level, and states are counted down to −17 eV. A shell may have gaps between its marks, so its centre is a mean and needn't be a level. Weight in a distant band can pull a mark far out, and the centre too.", "Densities of states are of both spins, and are converged to about 5%, except beside narrow peaks and in dips. Those at the Fermi level are averaged over about 0.1 eV, so beside a steep edge they take in its tail.", "The rest of the states lies in shells that aren't named, such as most elements' outer s, or in no orbital, as between the atoms. Most metals' empty p shells aren't projected on, so their neighbours' counts and shares take in part of that weight.", "The d shell of Sc is wide enough to take in part of the neighbours' states, so its weight in the filled states and at the Fermi level can be too high.", "These states are calculated without spin–orbit coupling, which would split Ta 5d.", "The remaining notes are on the crystal's structure and ground state.", "r²SCAN can give a metal moments that are too large, or that the real one lacks, and can choose the wrong order."], "caution": "The crystal's structure or ground state is in some doubt; see the notes after the results.", "structure": {"cell": {"a": 3.404, "c": 6.723}, "sites": [["Sc", "1a", 0, 0, 0], ["Ti", "2h", 0.5, 0.5, 0.287], ["Ta", "1b", 0, 0, 0.5]], "relaxed_in": "r²SCAN", "starting_structure": "a calculated one from the Alexandria database"}, "values": {"filled_shells": {"Sc 3d": {"electrons_per_atom": 1.8, "centre_eV": -1.02, "lower_mark_eV": -2.5, "upper_mark_eV": -0.2}, "Ti 3d": {"electrons_per_atom": 2.9, "centre_eV": -1.1, "lower_mark_eV": -2.6, "upper_mark_eV": -0.2}, "Ta 5d": {"electrons_per_atom": 4.3, "centre_eV": -1.47, "lower_mark_eV": -2.8, "upper_mark_eV": -0.4}}, "states_at_the_fermi_level_per_eV_per_atom": 1.1, "mean_states_per_eV_per_atom_in_ranges_from_the_fermi_level": {"−1.5 to 0 eV": 1.4, "−0.3 to 0 eV": 1.38, "0 to 0.3 eV": 1.04, "0 to 1.5 eV": 1.12}, "shares_at_the_fermi_level_percent": {"Ti 3d": 51, "Sc 3d": 19, "Ta 5d": 11, "the rest": 20}, "states_at_the_fermi_level_per_eV_per_atom_of_its_element": {"Sc 3d": 0.82, "Ti 3d": 1.12, "Ta 5d": 0.47}}, "ground_state": {"method": "r²SCAN", "program": "our DFT code", "energy_above_hull_meV_per_atom": 102, "magnetic_order": "ferrimagnetic"}, "notes_on_the_results": {"notes": ["Within 1.5 eV of the Fermi level the density of states, per eV and atom and averaged over about 0.1 eV, is highest (2.10) at −0.85 eV. It stays above half of that from −1.08 to +0.13 eV. Within 1.5 eV of the Fermi level it is lowest (0.75) at −1.45 eV.", "The remaining notes are on the crystal's structure and ground state.", "In its magnetic order, a distortion shifts atoms by up to 0.03 Å, which is averaged out in the structure that is given."]}, "run_times": {"this_property": ["Our DFT code, r²SCAN single point with density of states (8 atoms, 384 k-points, 1,960-point k-mesh for the density of states, spin-polarised): 21 s on 16 vCPUs (AMD EPYC)."]}}